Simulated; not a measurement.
{"formula": "LiHfRhSn", "space_group": "F-43m", "property": "refractive index and optical absorption", "method": {"name": "r²SCAN by independent particles, moved to HSE06's gap, without excitons, local fields, phonons or spin–orbit coupling", "program": "dft", "known_error": "In our tests on 54 crystals with direct gaps over 1.2 eV, it missed the refractive index measured below the gap by 3% on average, while Abbe numbers were about a quarter too high, and absorption near the edge was often only half the measured."}, "notes": ["The onsets share the error of HSE06's gap. In our tests on 13 compounds of Ru, Rh or Os without moments, to which it gave under 2.3 eV, HSE06's gap was always wider than the measured one, by 0.35 eV on average.", "Coordinates of k are in the reciprocal axes of the conventional cell.", "The remaining notes are on the crystal's structure and ground state.", "In an intermetallic compound, boride, carbide or silicide of a transition metal, the gap in r²SCAN can be too wide as well as too narrow."], "caution": "Some of these results are doubtful; see the notes after them.", "values": {"refractive_index_at_long_wavelengths": 3.92, "electronic_permittivity": 15.4, "refractive_index_at_589_nm": 5.03, "abbe_number": null, "onset_of_direct_absorption_at_1_per_μm_eV": 2.3, "onset_above_band_gap_eV": 0.56, "onset_of_direct_absorption_at_10_per_μm_eV": 2.31, "direct_absorption_at_589_nm_per_μm": 0, "efficiency_of_an_ideal_solar_cell_0.5_μm_thick_by_direct_absorption_percent": 11.7}, "structure": {"cell": {"a": 6.407}, "sites": [["Li", "4a", 0, 0, 0], ["Hf", "4c", 0.25, 0.25, 0.25], ["Rh", "4b", 0.5, 0.5, 0.5], ["Sn", "4d", 0.75, 0.75, 0.75]], "relaxed_in": "r²SCAN", "starting_structure": "a calculated one from the Alexandria database"}, "ground_state": {"method": "r²SCAN", "program": "dft", "energy_above_hull_meV_per_atom": 0, "magnetic_order": "none"}, "notes_on_the_results": {"notes": ["Every transition is moved up by 0.28 eV, which makes the least direct gap 2.30 eV, as in HSE06. The band gap in HSE06 is 1.74 eV, and without phonons nothing is absorbed between the two.", "The transition across r²SCAN's least direct gap, at a point near k = (0.3, 0.3, 0), is allowed: its Kane energy 2|p|²/m is 2.33 eV, as a mean over polarisations.", "Up to 9 eV, the mean ε₂, smoothed by 0.1 eV, has peaks of 31 at 2.8 eV, 29 at 3.4 eV, 21 at 5.2 eV and 5.9 at 8.1 eV.", "The index rises by 0.9243 from 656 to 486 nm, for an Abbe number of 4.4, which doesn't count, since the crystal absorbs at or near those wavelengths.", "Sunlight (AM1.5G) offers 21.3 mA/cm² above the band gap of 1.74 eV, of which a film 500 nm thick on a mirror, with no reflection at its front, absorbs 8.9 by direct transitions. With only the radiative loss of a perfect absorber with that gap, a film's efficiency would be 11.7%. With so indirect a gap a real film also absorbs with a phonon's help, as silicon does, and could be far more efficient.", "Spin–orbit coupling, which is left out, narrows the least direct gap by 0.07 eV, and may move the onsets by as much."]}, "run_times": {"this_property": ["HSE06 single point with band energies (4 atoms, 6×6×6 k-mesh, bands at 5 k-points): 21 s on 16 vCPUs (Intel Xeon).", "r²SCAN single point with independent-particle optics (4 atoms, 6×6×6 k-mesh, 55 bands, k·p interpolation between the k-points): 37 s on 4 vCPUs (Intel Xeon).", "r²SCAN single point with independent-particle optics (4 atoms, 6×6×6 k-mesh, 1 k-point for the optics, 17 empty bands): 4 s on 4 vCPUs (Intel Xeon).", "Together these used 8.3 vCPU-minutes."]}}